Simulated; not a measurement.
{"material": "amorphous SiO₂/largely crystalline HfO₂ with an oxide layer of 50% C and 50% Sr", "family": "dipole layers between amorphous silica and largely crystalline hafnia", "design": {"dopant": "C", "codopant": "Sr", "share": 50}, "added_cations_1e14_per_cm2": {"C": 3.63, "Sr": 3.63}, "method": "Learned potentials made this structure. NEP89 quenched the two films, and PET-MAD relaxed them, and then, with every mass set to 25 u, melted the middle of the stack at 5000 K, held it at 3200 K for 4.5 ps, cooled it to 1400 K in 9 ps and then to 100 K, and relaxed it. r²SCAN at 500 eV (PAW, Γ point, dipole correction) then relaxed it for up to 12 steps, towards 0.12 eV/Å. Atoms tagged 0 stayed where the potentials put them, and those tagged 2 moved as one body. The undoped stacks' and crystalline oxides' values were calculated beforehand in the DFT code, with the same PAW files. A threshold shift is the vacuum step of a blank, which is the same stack with a layer of HfO₂, less this stack's. In trials with C alone, no chain of bonds joined the silica to the hafnia in 12 of 16 cells. The shift of such a cell is that of two separate faces with the oxide between them, and not of a bonded gate stack. About half of the carbon was free CO₂.", "check_against_measurements": "This method missed its check: for six elements, differences between mean shifts were 0.32 V off, where 0.25 was allowed and predicting no change gives 0.44. That supports a large change's direction, and not its size. The other quantities are unchecked. No measured shift was compared for C. Measured with Sr alone, in other stacks: the most negative of five caps of unknown dose (Kirsch et al., Applied Physics Letters, 2008), whose shifts were 0.25 to 0.6 V in size (Sivasubramani et al., VLSI Symposium 2007).", "limits": "There is no silicon channel, gate metal or fixed charge, and the layer was put at the interface by hand. The potentials have no explicit long-range electrostatics. PET-MAD's energies favour large dipoles more than r²SCAN's do, so it probably exaggerates differences between layers. The slab's free faces can set its gap. The melt's height is fixed by an assumed volume for each oxide, which the added thickness mostly repeats.", "note": "This is one small glass. Its step scatters from glass to glass by 0.6 to 1.2 V, depending on the layer, so only the mean of many is a prediction. A state's shares are as the DFT code divides it among the atoms, and another division would give other shares.", "zero_of_the_shifts": "The blank only adds HfO₂ to HfO₂, which should shift nothing, yet its vacuum step lies 0.26 ± 0.05 V from that of the stack with no layer, for an unknown cause. So the zero of these shifts is unsure by about that much, and those from the blank were mostly more negative than the measured ones.", "threshold_shift_of_all_cells_V": {"mean": -0.908, "standard_error": 0.102, "cells": 125, "mean_from_the_stack_with_no_layer": -0.639}, "r2SCAN": {"vacuum_step_hafnia_less_silica_eV": -0.95, "slab_gap_eV": 4.492, "highest_filled_state_shares": {"O": 0.95, "Si": 0.0, "Hf": 0.05, "Sr": 0.0, "C": 0.0}, "lowest_empty_state_shares": {"O": 0.4, "Si": 0.0, "Hf": 0.6, "Sr": 0.0, "C": 0.0}, "threshold_shift_V": -0.69, "largest_force_left_eV_per_angstrom": 0.202, "dopants": {"C": {"effective_coordination_number": 2.44, "oxygen_bond_angstrom": 1.22, "share_of_its_oxygens_on_Si": 0.1, "share_of_its_oxygens_on_Hf": 0.4}, "Sr": {"effective_coordination_number": 5.17, "oxygen_bond_angstrom": 2.512, "share_of_its_oxygens_on_Si": 0.1, "share_of_its_oxygens_on_Hf": 0.7}}, "Si_O_Si_bridges": 47, "oxygens_on_one_Si": 3, "O_O_bonds": 0}, "HSE06_on_that_structure": {"vacuum_step_hafnia_less_silica_eV": -1.054, "slab_gap_eV": 5.584}, "structure_from_the_learned_potentials": {"cell_angstrom": [10.5, 10.5, 30.0], "elements": "O O Si O Si O Si O O O O Si O Si O O Si O O O O O O Si O O O O Si O O O Si Si Si O O Si O O Si O Si O O Si Si O O Si O Si Si O Si Si O O O O O O O O O O O Si O O Si Si O O Hf Hf O O O Hf Hf O O O O Hf Hf O Hf O Hf Hf O O O O O O O Hf Hf O O O O O O O O O Hf Hf O O O Hf Hf O O Hf O Hf O O O O Hf O Hf Hf O Hf Hf O O O O O Hf O Hf O O O Sr Sr Sr Sr O O C O O O C O C O O O O C O O", "tags": "00001100111011010101000000110000100001011011001110101111010001100100101011122122111212212221211121221111211112211212122221222111222112221212122111111111111111111111", "positions_angstrom": [[2.664, 7.051, 7.642], [5.564, 3.476, 8.114], [6.219, 0.589, 7.144], [2.446, 10.055, 9.054], [4.263, 4.182, 11.977], [6.494, 10.181, 10.234], [6.163, 3.412, 6.613], [1.375, 8.033, 5.609], [8.245, 9.445, 11.969], [6.711, 6.585, 10.237], [10.245, 7.714, 12.457], [8.824, 4.387, 7.431], [4.867, 5.714, 12.041], [6.447, 2.195, 12.284], [7.292, 1.156, 8.256], [0.697, 5.512, 11.286], [5.41, 6.345, 6.12], [4.146, 7.135, 9.987], [6.736, 7.254, 5.81], [0.161, 9.965, 10.478], [0.376, 8.959, 7.861], [8.032, 5.595, 8.111], [9.531, 3.603, 8.671], [0.558, 3.048, 8.693], [3.46, 4.846, 8.692], [6.916, 9.828, 6.409], [5.278, 3.2, 12.861], [6.564, 2.277, 10.661], [0.179, 8.973, 6.262], [4.008, 6.889, 5.426], [3.392, 2.081, 8.714], [5.607, 4.732, 5.796], [1.135, 3.999, 11.612], [7.649, 8.38, 6.601], [3.836, 6.4, 8.569], [9.908, 4.815, 6.291], [5.872, 1.86, 6.146], [9.468, 0.012, 11.4], [5.21, 6.528, 7.718], [1.232, 7.778, 10.116], [9.468, 2.321, 13.334], [7.77, 8.082, 8.211], [5.364, 6.949, 11.066], [9.276, 6.911, 10.094], [9.162, 8.438, 5.963], [3.307, 0.58, 8.091], [7.944, 6.798, 9.192], [9.862, 0.8, 12.768], [0.04, 3.337, 12.618], [0.934, 4.253, 6.185], [2.654, 4.061, 12.294], [4.21, 3.451, 8.977], [7.251, 1.072, 9.834], [6.154, 0.597, 12.606], [1.069, 9.196, 9.327], [6.57, 9.724, 11.791], [0.987, 2.714, 5.563], [4.451, 3.545, 10.538], [1.383, 4.032, 7.714], [1.86, 5.415, 5.552], [4.829, 0.07, 7.84], [1.128, 3.118, 10.218], [8.752, 1.049, 10.409], [2.594, 0.757, 6.636], [7.766, 3.491, 6.632], [7.879, 2.671, 12.915], [0.278, 0.039, 5.756], [2.464, 6.873, 6.022], [5.712, 8.339, 11.913], [0.528, 1.597, 7.945], [0.106, 7.004, 11.047], [1.073, 1.298, 6.415], [5.065, 5.446, 18.713], [10.282, 7.076, 20.962], [8.871, 5.074, 20.483], [2.564, 8.696, 24.154], [1.093, 8.7, 22.76], [2.683, 0.268, 20.244], [9.064, 8.708, 22.553], [2.566, 1.695, 24.153], [8.803, 8.755, 20.45], [10.225, 10.279, 20.908], [4.822, 7.011, 20.83], [1.418, 10.448, 24.574], [2.921, 8.051, 12.9], [2.565, 5.193, 24.151], [10.481, 3.446, 23.038], [10.432, 1.556, 18.979], [7.818, 5.198, 24.138], [3.863, 6.945, 24.524], [5.228, 6.947, 23.048], [4.162, 1.695, 20.283], [3.861, 10.446, 24.529], [4.932, 1.013, 18.547], [10.148, 8.656, 18.824], [5.134, 10.387, 20.959], [9.064, 1.697, 22.556], [5.169, 9.637, 15.282], [1.096, 5.195, 22.755], [5.225, 10.447, 23.05], [4.022, 4.928, 20.283], [7.713, 10.477, 20.401], [7.727, 8.64, 18.536], [3.817, 7.013, 16.027], [3.81, 8.701, 22.568], [7.957, 1.413, 18.326], [7.667, 6.834, 20.379], [5.149, 3.38, 20.994], [2.182, 5.602, 19.843], [6.34, 8.698, 22.754], [5.229, 3.446, 23.047], [8.862, 1.806, 20.224], [7.812, 3.521, 20.063], [6.342, 1.695, 22.761], [5.014, 5.137, 15.394], [10.483, 6.947, 23.036], [0.946, 6.964, 19.333], [9.115, 6.95, 24.506], [6.672, 10.445, 24.572], [7.817, 8.698, 24.139], [9.068, 5.199, 22.553], [8.757, 8.107, 13.825], [1.418, 3.447, 24.574], [9.113, 10.45, 24.516], [3.814, 1.694, 22.567], [7.165, 9.388, 14.36], [1.015, 10.342, 19.231], [0.84, 6.965, 17.143], [7.819, 1.696, 24.144], [10.48, 10.45, 23.041], [3.862, 3.442, 24.523], [3.933, 8.864, 20.455], [6.65, 0.006, 18.587], [6.342, 5.198, 22.753], [6.673, 3.45, 24.569], [1.42, 6.944, 24.569], [3.106, 3.194, 19.56], [9.112, 3.448, 24.509], [9.083, 7.45, 17.314], [3.814, 5.193, 22.567], [6.261, 6.993, 18.917], [1.096, 1.698, 22.759], [6.674, 6.949, 24.567], [9.871, 5.785, 16.034], [1.059, 3.626, 18.637], [3.509, 9.691, 17.004], [7.815, 4.629, 15.316], [9.533, 0.637, 16.529], [1.358, 0.038, 17.324], [7.37, 6.408, 17.277], [2.747, 9.175, 13.118], [5.1, 8.693, 18.739], [2.291, 8.481, 19.305], [1.379, 4.879, 16.482], [4.413, 6.071, 15.718], [10.231, 3.527, 20.882], [0.576, 5.811, 16.512], [7.886, 6.495, 13.955], [6.992, 10.231, 16.426], [9.837, 5.705, 18.784], [2.565, 10.297, 13.358], [6.41, 9.741, 15.36], [9.437, 2.444, 14.917], [9.36, 8.546, 15.706]]}, "structure_after_r2SCAN": {"cell_angstrom": [10.5, 10.5, 30.0], "elements": "O O Si O Si O Si O O O O Si O Si O O Si O O O O O O Si O O O O Si O O O Si Si Si O O Si O O Si O Si O O Si Si O O Si O Si Si O Si Si O O O O O O O O O O O Si O O Si Si O O Hf Hf O O O Hf Hf O O O O Hf Hf O Hf O Hf Hf O O O O O O O Hf Hf O O O O O O O O O Hf Hf O O O Hf Hf O O Hf O Hf O O O O Hf O Hf Hf O Hf Hf O O O O O Hf O Hf O O O Sr Sr Sr Sr O O C O O O C O C O O O O C O O", "tags": "00001100111011010101000000110000100001011011001110101111010001100100101011122122111212212221211121221111211112211212122221222111222112221212122111111111111111111111", "positions_angstrom": [[2.664, 7.051, 7.642], [5.564, 3.476, 8.114], [6.219, 0.589, 7.144], [2.446, 10.055, 9.054], [4.371, 4.182, 11.948], [6.544, 10.205, 10.366], [6.163, 3.412, 6.613], [1.375, 8.033, 5.609], [8.396, 9.338, 11.79], [6.771, 6.592, 10.233], [10.45, 7.55, 12.313], [8.824, 4.387, 7.431], [4.938, 5.713, 11.99], [6.598, 2.25, 12.233], [7.292, 1.156, 8.256], [0.823, 5.397, 11.094], [5.41, 6.345, 6.12], [4.172, 7.132, 9.975], [6.736, 7.254, 5.81], [0.274, 9.888, 10.479], [0.376, 8.959, 7.861], [8.032, 5.595, 8.111], [9.531, 3.603, 8.671], [0.558, 3.048, 8.693], [3.46, 4.846, 8.692], [6.916, 9.828, 6.409], [5.44, 3.255, 12.825], [6.715, 2.323, 10.621], [0.179, 8.973, 6.262], [4.008, 6.889, 5.426], [3.392, 2.081, 8.714], [5.607, 4.732, 5.796], [1.265, 3.926, 11.556], [7.649, 8.38, 6.601], [3.836, 6.4, 8.569], [9.908, 4.815, 6.291], [5.872, 1.86, 6.146], [9.547, -0.036, 11.306], [5.21, 6.528, 7.718], [1.338, 7.699, 9.988], [9.609, 2.278, 13.256], [7.77, 8.082, 8.211], [5.412, 6.97, 11.034], [9.359, 6.861, 10.006], [9.162, 8.438, 5.963], [3.307, 0.58, 8.091], [7.977, 6.797, 9.178], [9.927, 0.754, 12.683], [0.193, 3.292, 12.59], [0.934, 4.253, 6.185], [2.763, 4.015, 12.256], [4.21, 3.451, 8.977], [7.306, 1.033, 9.842], [6.328, 0.696, 12.642], [1.121, 9.152, 9.293], [6.677, 9.697, 11.962], [0.987, 2.714, 5.563], [4.53, 3.51, 10.521], [1.383, 4.032, 7.714], [1.86, 5.415, 5.552], [4.829, 0.07, 7.84], [1.188, 3.017, 10.188], [8.853, 0.998, 10.306], [2.594, 0.757, 6.636], [7.766, 3.491, 6.632], [8.045, 2.735, 12.843], [0.278, 0.039, 5.756], [2.464, 6.873, 6.022], [5.722, 8.343, 11.857], [0.528, 1.597, 7.945], [0.237, 6.88, 10.878], [1.073, 1.298, 6.415], [5.328, 5.015, 18.145], [10.595, 6.642, 20.343], [9.171, 4.647, 19.882], [2.877, 8.272, 23.546], [1.407, 8.275, 22.153], [2.944, -0.176, 19.692], [9.378, 8.283, 21.945], [2.879, 1.27, 23.546], [9.08, 8.332, 19.896], [10.521, 9.856, 20.33], [5.096, 6.594, 20.236], [1.732, 10.023, 23.967], [2.7, 7.036, 13.198], [2.878, 4.768, 23.544], [10.795, 3.021, 22.43], [10.65, 1.136, 18.409], [8.132, 4.773, 23.53], [4.176, 6.52, 23.916], [5.541, 6.522, 22.44], [4.366, 1.315, 19.705], [4.175, 10.021, 23.921], [5.131, 0.664, 17.97], [10.379, 8.266, 18.236], [5.449, 9.97, 20.283], [9.378, 1.272, 21.948], [5.118, 9.364, 14.539], [1.41, 4.77, 22.147], [5.539, 10.022, 22.443], [4.259, 4.509, 19.695], [8.0, 10.049, 19.975], [7.923, 8.263, 18.05], [3.969, 6.78, 15.938], [4.124, 8.276, 21.96], [8.123, 0.903, 17.853], [7.955, 6.406, 19.82], [5.406, 2.962, 20.378], [2.455, 5.193, 19.146], [6.653, 8.273, 22.147], [5.542, 3.021, 22.44], [9.122, 1.387, 19.679], [8.09, 3.11, 19.483], [6.656, 1.27, 22.154], [4.966, 4.841, 15.146], [10.797, 6.522, 22.429], [1.205, 6.542, 18.678], [9.428, 6.525, 23.898], [6.985, 10.02, 23.965], [8.13, 8.273, 23.532], [9.381, 4.774, 21.945], [8.836, 7.852, 13.446], [1.731, 3.022, 23.967], [9.427, 10.025, 23.908], [4.128, 1.269, 21.96], [7.179, 9.221, 13.773], [1.266, 9.92, 18.666], [1.017, 6.636, 16.507], [8.133, 1.271, 23.536], [10.793, 10.025, 22.433], [4.176, 3.018, 23.916], [4.149, 8.46, 19.867], [6.79, -0.445, 18.271], [6.656, 4.773, 22.146], [6.986, 3.026, 23.961], [1.734, 6.519, 23.961], [3.294, 2.782, 18.989], [9.426, 3.024, 23.901], [9.272, 7.084, 16.792], [4.127, 4.768, 21.96], [6.477, 6.594, 18.422], [1.409, 1.273, 22.151], [6.987, 6.524, 23.96], [10.021, 5.519, 15.379], [1.282, 3.196, 17.919], [3.794, 9.53, 16.483], [7.799, 4.382, 14.944], [9.725, 0.28, 16.086], [1.605, -0.27, 16.787], [7.565, 6.041, 16.779], [2.434, 8.104, 13.561], [5.308, 8.292, 18.184], [2.514, 8.076, 18.733], [1.532, 4.568, 15.781], [4.463, 5.802, 15.556], [10.525, 3.114, 20.269], [0.732, 5.502, 15.842], [7.9, 6.28, 13.557], [6.846, 9.734, 15.926], [10.087, 5.283, 18.151], [2.193, 9.173, 13.958], [6.331, 9.441, 14.799], [9.571, 2.327, 14.838], [9.404, 8.337, 15.293]]}, "run_times": ["melt and quench of 2 cells with the learned potential PET-MAD, 64 runs (164 atoms): 3,120 to 6,365 s each on 4 vCPUs (AMD EPYC, Intel Xeon).", "r²SCAN relaxation, 126 runs (164 atoms): 110 to 1,113 s each on 16 vCPUs (AMD EPYC, Intel Xeon).", "HSE06 single point, 4 runs (164 atoms): 417 to 576 s each on 16 vCPUs (AMD EPYC)."]}